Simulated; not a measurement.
{"formula": "Hf3Cu4Sn4", "space_group": "I-42m", "property": "plasma frequency and Fermi velocity", "method": {"name": "r²SCAN", "program": "The DFT code and BoltzTraP2 26.3.1", "known_error": "In our tests on 28 metals, its plasma frequencies missed the measured ones by 13% in the median and were mostly too high, most of all in the magnets Fe and FeSn, at 1.7 and 2.6 times the measured."}, "notes": ["BoltzTraP2 interpolated the bands from 1590 irreducible k-points. The sums over the Fermi surface are at 300 K, without spin–orbit coupling. The plasma frequency is Drude's, unscreened. All electrons are taken to have one mean free path λ, which isn't calculated. Correlations that make electrons heavier are left out.", "The remaining notes are on the crystal's structure and ground state.", "r²SCAN puts grey tin, the reference for Sn, about 0.1 eV per atom too far below white tin, the metal (against the real difference in Mehl et al., arXiv:2010.07168). So a metal's formation energy can be about 0.1 eV too high for each Sn atom, as our fit to measured intermetallics also finds, with a wide scatter. That changes its energy above the hull only where elemental Sn is a competing phase."], "caution": "Some of these results are doubtful; see the notes after them.", "values": {"plasma_frequency_eV": 0.36, "rms_fermi_velocity_1e5_m_per_s": 1.89, "resistivity_times_mean_free_path_1e-16_ohm_m2": 800, "lowest_plasma_frequency_eV": 0.34, "highest_plasma_frequency_eV": 0.39, "resistivity_times_mean_free_path_along_best_axis_1e-16_ohm_m2": 762, "resistivity_times_mean_free_path_along_worst_axis_1e-16_ohm_m2": 820}, "structure": {"cell": {"a": 6.121, "c": 12.21}, "sites": [["Hf", "2a", 0, 0, 0], ["Hf", "4d", 0, 0.5, 0.25], ["Cu", "8i", 0.2455, 0.2455, 0.1256], ["Sn", "4c", 0, 0.5, 0], ["Sn", "4e", 0, 0, 0.2598]], "relaxed_in": "r²SCAN", "starting_structure": "a calculated one from the Open Quantum Materials Database"}, "ground_state": {"method": "r²SCAN", "program": "dft", "energy_above_hull_meV_per_atom": 4, "magnetic_order": "none"}, "notes_on_the_results": {"notes": ["The plasma frequency is 0.34 eV in the ab plane and 0.39 along c, with a root mean square of 0.36. On their own k-mesh, these sums have 0.028 states per eV and atom at the Fermi level.", "The resistivity times λ is 820 × 10⁻¹⁶ Ω m² in the ab plane and 762 along c, with a harmonic mean of 800.", "In this method it has few carriers, whose number rests on a slight overlap of the bands, so these figures are only rough.", "The remaining notes are on the crystal's structure and ground state.", "The ground state's bands, in r²SCAN, touch or overlap only slightly, and that functional can close a real gap."]}, "run_times": {"this_property": ["r²SCAN single point with band energies (11 atoms, 200 k-points, bands at 46 k-points): 19 s on 4 vCPUs (AMD EPYC).", "r²SCAN single point with band energies, 7 runs (11 atoms, 200 k-points): from 18 s (bands at 100 k-points) to 93 s (bands at 795 k-points) on 16 vCPUs (AMD EPYC), summing to 6.1 min.", "BoltzTraP2, band interpolation and Boltzmann transport, 4 runs (11 atoms, 7 bands): from 2 s (100 irreducible k-points) to 18 s (1,590 irreducible k-points) on 4 vCPUs (AMD EPYC), summing to 25 s.", "Together these used 1.7 vCPU-hours."]}}